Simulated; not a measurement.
{"formula": "Ca2Pt4Ge3Sb", "space_group": "P-4m2", "property": "Mössbauer parameters", "of": {"nucleus": "121Sb"}, "method": {"name": "r²SCAN", "program": "dft", "known_error": "In our tests its isomer shifts missed 16 measured ones by 0.5 mm/s on average, and its quadrupole couplings missed 83 measured ones of various elements, three of them Sb's, by 10% in the median."}, "notes": ["The parameters are for atoms at rest. Velocities are for the γ ray of 37.13 keV. The coupling is eQVzz, for the ground level's tabulated quadrupole moment Q of −543 mb (Stone, IAEA, INDC(NDS)-0833, 2021).", "The isomer shift is against InSb, from the density at the nucleus by a straight line that is fitted to the measured shifts of 16 sites. In our tests that line put InSb itself at +0.47 mm/s, and not at zero. How well it ranks similar crystals hasn't been tested.", "Spin–orbit coupling is left out, which can move the gradients at and beside Pt and Sb. In our tests it moved some heavy elements' by next to nothing, and Bi's in Bi₂Se₃ by over half."], "structure": {"cell": {"a": 4.388, "c": 10.268}, "sites": [["Ca", "2g", 0, 0.5, 0.2405], ["Pt", "1a", 0, 0, 0], ["Pt", "1b", 0.5, 0.5, 0], ["Pt", "2g", 0, 0.5, 0.6404], ["Ge", "1c", 0.5, 0.5, 0.5], ["Ge", "2g", 0, 0.5, 0.8778], ["Sb", "1d", 0, 0, 0.5]], "relaxed_in": "r²SCAN", "starting_structure": "a calculated one from the Alexandria database"}, "values": {"sites": {"Sb": {"isomer_shift_mm_per_s": 0.83, "quadrupole_coupling_mm_per_s": 5.94, "Vzz_1e21_V_per_m2": -13.5, "asymmetry": 0, "Vzz_axis": "along c"}}}, "ground_state": {"method": "r²SCAN", "program": "dft", "energy_above_hull_meV_per_atom": 60, "magnetic_order": "none"}, "notes_on_the_results": {"notes": ["By Löwdin's projections, Sb's valence shell holds 1.58 s and 3.36 p electrons, of which the p orbital along the axis of Vzz holds 1.26 electrons, and the two across it 1.05 each on average. These counts move charge from anions to cations, so they compare only between sites with like neighbours, and to about 0.03 electron. In our tests such counts followed large changes of a gradient, but not always those of about 10%. In a few test crystals an s electron was worth about −19 mm/s of shift, and a p electron +1."]}, "run_times": {"this_property": ["r²SCAN single point with electric field gradients, 2 runs (10 atoms): 21 s (968 k-points) and 33 s (1,960 k-points) on 16 vCPUs (Intel Xeon).", "r²SCAN single point (10 atoms, 432 k-points): 56 s on 4 vCPUs (Intel Xeon).", "Together these used 18 vCPU-minutes."]}}